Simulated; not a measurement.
{"formula": "CaPdZn4", "space_group": "F-43m", "property": "electric field gradients and quadrupole couplings", "method": {"name": "r²SCAN", "program": "dft", "known_error": "In our tests on 74 crystals, 83 quadrupole couplings of various elements lay typically 10% from the measured ones, and within 25% four times in five, though small ones can be far off."}, "notes": ["The gradients are for atoms at rest. Vzz is the tensor's principal value of largest size. A coupling is the size of eQVzz/h, for the isotope's tabulated quadrupole moment Q (Stone, IAEA, INDC(NDS)-0833, 2021)."], "structure": {"cell": {"a": 7.243}, "sites": [["Ca", "4a", 0, 0, 0], ["Pd", "4c", 0.25, 0.25, 0.25], ["Zn", "16e", 0.6235, 0.6235, 0.6235]], "relaxed_in": "r²SCAN", "starting_structure": "a calculated one from the Alexandria database"}, "values": {"sites": {"Ca": {"Vzz_1e21_V_per_m2": 0.0}, "Pd": {"Vzz_1e21_V_per_m2": 0.0}, "Zn": {"Vzz_1e21_V_per_m2": -1.85, "asymmetry": 0.0, "Vzz_axis": "along ⟨111⟩", "isotope": "67Zn", "quadrupole_coupling_size_MHz": 5.45, "highest_NQR_line_MHz": 1.63}}}, "ground_state": {"method": "r²SCAN", "program": "dft", "energy_above_hull_meV_per_atom": 25, "magnetic_order": "none"}, "notes_on_the_results": {"notes": ["Among the atoms of Zn, Vzz lies along 4 different directions."]}, "run_times": {"this_property": ["r²SCAN single point with electric field gradients, 2 runs (6 atoms): 13 s (2,000 k-points) and 20 s (16×16×16 k-mesh) on 4 vCPUs (AMD EPYC)."]}}